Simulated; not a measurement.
{"material": "Ti₃SiC₂ on BP(110)", "family": "semiconductors under one contact", "design": {"semiconductor": "BP", "face": "(110)", "contact": "Ti3SiC2"}, "name": "Ti₃SiC₂ on BP(110)", "semiconductor": "BP", "semiconductor_face": "(110)", "contact": "Ti3SiC2", "contact_structure": "MAX phase", "contact_space_group": "P6_3/mmc", "spin": "none, so any magnetic order is left out", "terminating_element": null, "segregated_element": null, "method": "Periodic cells of alternating semiconductor and contact, each with two interfaces and its own orientation of the contact, which takes the strain. The learned potential PET-MAD chose each cell's endings and arrangement. Our DFT code then relaxed all but the semiconductor's middle in r²SCAN (PAW, 480 eV). A barrier joins r²SCAN's Fermi level to the bulk's HSE06 band edges through the electrostatic potential in that middle, with spin–orbit coupling in the valence edge. It and the interface energy are means of the cell's two interfaces. The interface energy is against the bulk semiconductor and the strained contact, whose strain energy is the learned potential's, at the chemical potentials given, which are in the middle of any range that is left free, and against the pure element for any added atoms. That with no reservoir has each cell at the potentials that favour it least, of those that the two crystals allow. A relaxation has settled once its forces are under 0.12 eV/Å and the next step promises under 0.03 eV, or once they are under 0.35 eV/Å and two steps have gained under 0.03 eV.", "check_against_measurements": {"summary": "The calculated electron barriers were compared with 84 published values, for cleanly laid metals and a few silicides on 16 semiconductors, and their difference between two semiconductors under one contact was 0.42 eV off (root mean square), or 0.38 eV without two partly finished cases. Diamond, SiC, GaN and ZnO were then set aside, as their barriers had been 0.6 to 1.2 eV off in separate checks of changing the contact, and on the other eleven it was 0.30 eV off, against 0.58 eV for predicting none, with barriers that were 0.16 eV too low on average, and nearly 0.4 eV on ZnS, ZnTe and CdTe. The difference between two contacts on one III–V crystal was worse than predicting none, and so was that between two nitrides or other such compounds on Si or Ge. On Ge, counting a later comparison, six of the seven contacts that were calculated under 0.35 eV measure 0.49 to 0.60. The ordered alloys, InAs, GaSb, AlSb, AlP, BP, BAs, BeTe, CdSe, the polar faces of CdS, compound contacts on any of these but Si and Ge, hole barriers, interface energies and the effect of changing the face are unchecked.", "properties": {"electron barrier": {"bar": "missed, with an error in a change of 0.42 eV, against a bar of 0.40 and 1.50 for predicting no change, once two partly finished cases are counted", "least_change_taken_as_resolved": "0.45 eV"}}, "failed": {"a barrier's change between two contacts on one III–V crystal": "an error in a change of 0.22 eV, against a bar of 0.40 and 0.17 for predicting no change", "a barrier's change between two nitrides or other such compounds on Si or Ge": "an error in a change of 0.36 eV, against a bar of 0.40 and 0.26 for predicting no change"}}, "notes": ["every interface is clean and at 0 K; the search lets the outer 3 to 4 Å of each crystal mix, which for a reactive metal can take up most or all of the contact, as that may be only 11 Å thick", "the search is short and can miss the lowest arrangement, and the barriers have no image lowering or band bending", "the k-mesh is shifted to leave out the zone's centre, so states at a band's very edge aren't sampled; a negative barrier means that the Fermi level lies in the band, and its size is rough", "VASP supplied the band edges' small steps from the k-mesh to the true extrema, and the spin–orbit shift"], "caution": "Some of these results are doubtful; see the notes after them.", "electron_barrier_eV": 1.2, "hole_barrier_eV": 0.74, "hse06_band_gap_eV": 1.95, "interface_energy_J_per_m2": -0.06, "interface_energy_with_no_reservoir_J_per_m2": 1.85, "values_are": "means over the cells", "cells_without_a_result": 0, "barrier_standard_error_eV": 0.08, "barrier_standard_error_is": "from the 0.14 eV by which such a contact's cells usually scatter", "chemical_potentials_against_the_elements_eV": {"B": -0.48, "P": -0.48, "Ti": -0.65, "Si": -1.95, "C": -0.97}, "cells": [{"contact_face": "(0001)", "contact_strains_percent": [5.6, -6.2], "area_angstrom2": 72.6, "formula": "C36B80P80Si9Ti54", "electron_barrier_eV": 1.1, "hole_barrier_eV": 0.84, "interface_energy_J_per_m2": -0.37, "k_mesh": [4, 4, 1], "largest_force_eV_per_angstrom": 0.074, "relaxation_settled": true, "thickest_mixed_layer_angstrom": 0.0, "contact_atoms": 99, "contact_atoms_over_3.6_angstrom_from_the_semiconductors": 63, "structure_from_the_learned_potential": {"lattice_angstrom": [[-6.409, 4.532, 0.0], [-3.205, -9.064, 0.0], [2.644, 0.745, 41.775]], "species": ["Ti", "Ti", "Ti", "Ti", "Ti", "Ti", "Ti", "Ti", "Ti", "C", "C", "C", "C", "C", "C", "C", "C", "C", "Ti", "Ti", "Ti", "Ti", "Ti", "Ti", "Ti", "Ti", "Ti", "B", "B", "B", "P", "P", "B", "P", "P", "P", "B", "P", "P", "P", "P", "B", "B", "P", "B", "B", "B", "B", "B", "B", "P", "P", "B", "P", "B", "P", "P", "P", "P", "B", "B", "P", "P", "B", "P", "B", "B", "B", "P", "B", "P", "B", "P", "B", "P", "B", "P", "B", "P", "B", "P", "B", "P", "B", "P", "B", "P", "B", "P", "B", "P", "B", "P", "B", "P", "B", "P", "B", "P", "B", "P", "B", "P", "B", "P", "B", "P", "B", "P", "B", "P", "B", "P", "B", "P", "B", "P", "B", "P", "B", "P", "B", "P", "B", "P", "B", "P", "B", "P", "B", "P", "B", "P", "B", "P", "B", "P", "B", "P", "B", "P", "B", "P", "B", "P", "B", "P", "B", "B", "P", "B", "B", "P", "P", "B", "P", "P", "P", "P", "P", "B", "B", "P", "P", "B", "B", "B", "B", "B", "B", "P", "B", "B", "P", "P", "P", "P", "B", "P", "P", "P", "B", "P", "P", "B", "B", "B", "Ti", "Ti", "Ti", "Ti", "Ti", "Ti", "Ti", "Ti", "Ti", "C", "C", "C", "C", "C", "C", "C", "C", "C", "Ti", "Ti", "Ti", "Ti", "Ti", "Ti", "Ti", "Ti", "Ti", "C", "C", "C", "C", "C", "C", "C", "C", "C", "Ti", "Ti", "Ti", "Ti", "Ti", "Ti", "Ti", "Ti", "Ti", "Si", "Si", "Si", "Si", "Si", "Si", "Si", "Si", "Si", "Ti", "Ti", "Ti", "Ti", "Ti", "Ti", "Ti", "Ti", "Ti", "C", "C", "C", "C", "C", "C", "C", "C", "C"], "cartesian_positions_angstrom": [[-5.69, 3.309, -16.491], [-2.118, -1.75, -16.47], [-3.897, 0.751, -16.466], [-4.257, -7.793, -16.461], [-6.046, -5.248, -16.456], [-6.738, 0.244, -16.45], [-3.19, -4.764, -16.434], [-7.81, -2.765, -16.431], [-4.955, -2.273, -16.423], [-5.444, 1.396, -15.189], [-5.836, -7.131, -15.166], [-0.824, -0.567, -15.154], [-3.634, -1.098, -15.147], [-1.874, -3.619, -15.14], [-2.968, -6.615, -15.139], [-7.603, -4.556, -15.118], [-6.485, -1.607, -15.116], [-4.732, -4.079, -15.089], [-4.231, 2.658, -14.144], [-6.991, 2.115, -14.131], [-4.58, -5.937, -14.086], [-2.356, 0.155, -14.063], [-8.057, -0.934, -14.045], [-9.159, -3.875, -14.026], [-5.159, -0.408, -14.016], [-3.393, -2.889, -13.985], [-6.277, -3.403, -13.949], [-4.844, -2.239, -12.119], [-7.977, -2.353, -12.098], [-1.654, -2.205, -12.093], [-6.313, 3.442, -12.086], [-6.294, -5.68, -12.066], [-4.714, -6.922, -12.038], [-3.157, -5.693, -12.014], [-3.265, -1.039, -12.016], [-6.452, -1.123, -11.995], [-4.765, 2.21, -11.982], [-4.798, -3.366, -10.49], [-1.61, -3.35, -10.475], [-7.992, -3.408, -10.467], [-1.586, 1.101, -10.435], [-6.379, -4.523, -10.436], [-3.195, -4.501, -10.432], [-4.806, 1.133, -10.407], [-6.387, 4.522, -10.404], [-6.431, 0.033, -10.396], [-3.218, 0.011, -10.358], [-8.004, -2.262, -8.842], [-4.806, -2.258, -8.839], [-4.791, -6.799, -8.831], [-3.198, -5.651, -8.834], [-6.395, -5.664, -8.832], [-1.6, -2.262, -8.825], [-6.412, -1.12, -8.814], [-4.799, 2.268, -8.806], [-6.399, 3.391, -8.814], [-3.201, -1.134, -8.795], [-8.008, -3.396, -7.23], [-4.806, -3.397, -7.231], [-6.404, -4.532, -7.225], [-3.201, -4.53, -7.22], [-4.8, -7.928, -7.219], [-1.597, -3.399, -7.222], [-3.2, -9.062, -7.217], [-4.801, 1.135, -7.207], [-6.405, 0.001, -7.207], [-3.2, 0.002, -7.201], [-4.805, -2.267, -5.616], [-6.407, -5.662, -5.615], [-4.805, 2.269, -5.607], [-6.408, -1.134, -5.61], [-1.6, -2.266, -5.613], [-3.204, -5.662, -5.615], [-4.805, -6.796, -5.612], [-3.202, -1.133, -5.606], [-8.011, -2.266, -5.616], [-6.408, 3.402, -5.612], [-3.205, 0.0, -4.006], [-4.807, -3.399, -4.006], [-6.409, -4.532, -4.006], [-4.807, 1.133, -4.006], [0.0, 0.0, -4.006], [-1.602, -3.399, -4.006], [-3.205, -4.532, -4.006], [-1.602, 1.133, -4.006], [-6.409, 0.0, -4.006], [-8.012, -3.399, -4.006], [-4.807, -6.798, -2.403], [-3.205, -1.133, -2.403], [-4.807, -2.266, -2.403], [-6.409, -5.665, -2.403], [-8.012, -2.266, -2.403], [-6.409, 3.399, -2.403], [-1.602, -2.266, -2.403], [-3.205, -5.665, -2.403], [-4.807, 2.266, -2.403], [-6.409, -1.133, -2.403], [-3.205, -4.532, -0.801], [-1.602, 1.133, -0.801], [-3.205, 0.0, -0.801], [-4.807, -3.399, -0.801], [-6.409, 0.0, -0.801], [-8.012, -3.399, -0.801], [0.0, 0.0, -0.801], [-1.602, -3.399, -0.801], [-6.409, -4.532, -0.801], [-4.807, 1.133, -0.801], [-1.602, -2.266, 0.801], [-3.205, -5.665, 0.801], [-4.807, -6.798, 0.801], [-3.205, -1.133, 0.801], [-4.807, 2.266, 0.801], [-6.409, -1.133, 0.801], [-8.012, -2.266, 0.801], [-6.409, 3.399, 0.801], [-4.807, -2.266, 0.801], [-6.409, -5.665, 0.801], [0.0, 0.0, 2.403], [-1.602, -3.399, 2.403], [-3.205, -4.532, 2.403], [-1.602, 1.133, 2.403], [-6.409, -4.532, 2.403], [-4.807, 1.133, 2.403], [-6.409, 0.0, 2.403], [-8.012, -3.399, 2.403], [-3.205, 0.0, 2.403], [-4.807, -3.399, 2.403], [-8.012, -2.266, 4.006], [-6.409, 3.399, 4.006], [-1.602, -2.266, 4.006], [-3.205, -5.665, 4.006], [-4.807, -2.266, 4.006], [-6.409, -5.665, 4.006], [-4.807, 2.266, 4.006], [-6.409, -1.133, 4.006], [-4.807, -6.798, 4.006], [-3.205, -1.133, 4.006], [-6.411, -0.004, 5.614], [-8.015, -3.399, 5.614], [-0.003, -0.001, 5.614], [-1.603, -3.402, 5.605], [-3.207, 0.0, 5.608], [-4.81, -3.402, 5.608], [-6.413, -4.534, 5.617], [-4.81, 1.133, 5.611], [-3.207, -4.535, 5.617], [-1.605, 1.135, 5.615], [-1.608, -2.27, 7.201], [-4.812, -2.271, 7.207], [-3.208, -1.137, 7.207], [-4.812, 2.263, 7.218], [-8.016, -2.27, 7.221], [-6.413, 3.396, 7.219], [-6.413, -1.138, 7.222], [-4.811, -6.803, 7.227], [-3.212, -5.669, 7.23], [-6.415, -5.668, 7.23], [-1.612, -3.408, 8.794], [-4.822, -3.394, 8.813], [-4.811, 1.117, 8.813], [-3.21, -0.006, 8.807], [-6.422, -0.005, 8.826], [-4.805, -7.939, 8.832], [-8.018, -3.393, 8.834], [-9.611, -4.542, 8.833], [-3.217, -4.533, 8.84], [-6.414, -4.537, 8.842], [-1.632, -2.265, 10.36], [-4.846, -2.243, 10.396], [-4.8, 2.246, 10.406], [-3.22, -1.145, 10.404], [-8.019, -2.246, 10.434], [-4.794, -6.8, 10.438], [-6.408, 3.355, 10.435], [-6.406, -5.686, 10.466], [-6.433, -1.096, 10.475], [-3.212, -5.642, 10.49], [-3.183, -0.072, 11.982], [-4.871, -3.4, 11.993], [-1.681, -3.318, 12.015], [-7.986, -3.441, 12.014], [-6.337, 4.395, 12.038], [-4.713, -7.961, 12.067], [-4.729, 1.163, 12.087], [-6.48, 0.05, 12.091], [-6.396, -4.63, 12.097], [-3.263, -4.514, 12.118], [-4.702, -5.679, 13.947], [-8.225, -0.631, 13.983], [-3.584, -2.685, 14.013], [-4.381, 2.913, 14.024], [-6.481, -3.21, 14.042], [-0.782, -2.122, 14.062], [-3.005, -8.214, 14.083], [-5.416, -0.161, 14.129], [-2.66, 0.383, 14.141], [-3.158, -6.355, 15.087], [-4.911, -3.882, 15.115], [-6.03, -6.829, 15.118], [-6.71, -1.364, 15.14], [-7.803, -4.357, 15.139], [-2.061, -3.373, 15.147], [-5.66, 1.69, 15.154], [-1.058, -0.34, 15.165], [-3.87, -0.879, 15.189], [-3.381, -4.549, 16.421], [-6.237, -5.04, 16.432], [-8.025, -2.51, 16.431], [-5.164, -2.034, 16.446], [-4.473, -7.525, 16.454], [-5.888, 3.528, 16.462], [-2.322, -1.525, 16.464], [-6.953, 0.507, 16.468], [-4.117, 1.035, 16.489], [-5.405, -0.166, 17.756], [-1.844, -5.206, 17.74], [-4.337, 2.861, 17.755], [-0.775, -2.182, 17.764], [-3.624, -2.694, 17.75], [-6.475, -3.19, 17.74], [-2.916, -8.216, 17.742], [-2.558, 0.345, 17.753], [-4.692, -5.704, 17.735], [-3.846, -0.852, 18.858], [-6.694, -1.359, 18.851], [-5.982, -6.89, 18.864], [-5.629, 1.668, 18.876], [-2.068, -3.374, 18.862], [-4.914, -3.877, 18.849], [-7.764, -4.372, 18.855], [-0.999, -0.343, 18.859], [-3.134, -6.392, 18.849], [-4.04, 0.911, 20.892], [-6.901, 0.408, 20.891], [-6.174, -5.111, 20.885], [-5.832, 3.451, 20.888], [-2.275, -1.589, 20.891], [-5.119, -2.089, 20.888], [-7.965, -2.581, 20.885], [-4.397, -7.63, 20.888], [-3.334, -4.618, 20.886], [-3.846, -0.856, 22.928], [-6.695, -1.35, 22.926], [-5.98, -6.891, 22.91], [-5.626, 1.664, 22.913], [-2.066, -3.369, 22.92], [-4.912, -3.865, 22.911], [-7.763, -4.37, 22.9], [-0.999, -0.35, 22.912], [-3.133, -6.383, 22.917], [-5.404, -0.169, 24.035], [-1.845, -5.195, 24.034], [-4.334, 2.853, 24.013], [-0.773, -2.188, 24.03], [-3.62, -2.685, 24.039], [-6.47, -3.183, 24.023], [-2.909, -8.226, 24.012], [-2.554, 0.327, 24.024], [-4.692, -5.699, 24.019]]}, "structure_relaxed_in_r2scan": {"lattice_angstrom": [[-6.409, 4.532, 0.0], [-3.205, -9.064, 0.0], [2.646, 0.737, 41.731]], "species": ["Ti", "Ti", "Ti", "Ti", "Ti", "Ti", "Ti", "Ti", "Ti", "C", "C", "C", "C", "C", "C", "C", "C", "C", "Ti", "Ti", "Ti", "Ti", "Ti", "Ti", "Ti", "Ti", "Ti", "B", "B", "B", "P", "P", "B", "P", "P", "P", "B", "P", "P", "P", "P", "B", "B", "P", "B", "B", "B", "B", "B", "B", "P", "P", "B", "P", "B", "P", "P", "P", "P", "B", "B", "P", "P", "B", "P", "B", "B", "B", "P", "B", "P", "B", "P", "B", "P", "B", "P", "B", "P", "B", "P", "B", "P", "B", "P", "B", "P", "B", "P", "B", "P", "B", "P", "B", "P", "B", "P", "B", "P", "B", "P", "B", "P", "B", "P", "B", "P", "B", "P", "B", "P", "B", "P", "B", "P", "B", "P", "B", "P", "B", "P", "B", "P", "B", "P", "B", "P", "B", "P", "B", "P", "B", "P", "B", "P", "B", "P", "B", "P", "B", "P", "B", "P", "B", "P", "B", "P", "B", "B", "P", "B", "B", "P", "P", "B", "P", "P", "P", "P", "P", "B", "B", "P", "P", "B", "B", "B", "B", "B", "B", "P", "B", "B", "P", "P", "P", "P", "B", "P", "P", "P", "B", "P", "P", "B", "B", "B", "Ti", "Ti", "Ti", "Ti", "Ti", "Ti", "Ti", "Ti", "Ti", "C", "C", "C", "C", "C", "C", "C", "C", "C", "Ti", "Ti", "Ti", "Ti", "Ti", "Ti", "Ti", "Ti", "Ti", "C", "C", "C", "C", "C", "C", "C", "C", "C", "Ti", "Ti", "Ti", "Ti", "Ti", "Ti", "Ti", "Ti", "Ti", "Si", "Si", "Si", "Si", "Si", "Si", "Si", "Si", "Si", "Ti", "Ti", "Ti", "Ti", "Ti", "Ti", "Ti", "Ti", "Ti", "C", "C", "C", "C", "C", "C", "C", "C", "C"], "cartesian_positions_angstrom": [[-5.683, 3.31, -16.456], [-2.112, -1.743, -16.431], [-3.892, 0.764, -16.44], [-4.249, -7.774, -16.435], [-6.045, -5.25, -16.434], [-6.737, 0.248, -16.426], [-3.187, -4.766, -16.406], [-7.805, -2.75, -16.406], [-4.953, -2.258, -16.398], [-5.443, 1.403, -15.171], [-5.826, -7.127, -15.158], [-0.82, -0.572, -15.129], [-3.632, -1.093, -15.127], [-1.868, -3.626, -15.107], [-2.963, -6.616, -15.119], [-7.603, -4.566, -15.107], [-6.479, -1.597, -15.096], [-4.73, -4.079, -15.083], [-4.224, 2.641, -14.125], [-6.994, 2.1, -14.09], [-4.581, -5.932, -14.072], [-2.349, 0.162, -14.054], [-8.058, -0.943, -14.025], [-9.145, -3.882, -14.016], [-5.159, -0.402, -14.018], [-3.41, -2.897, -13.99], [-6.281, -3.415, -13.952], [-4.843, -2.247, -12.108], [-7.976, -2.352, -12.095], [-1.668, -2.229, -12.067], [-6.338, 3.438, -12.06], [-6.311, -5.687, -12.056], [-4.732, -6.94, -12.044], [-3.175, -5.709, -11.997], [-3.244, -1.046, -11.997], [-6.448, -1.117, -11.977], [-4.796, 2.178, -12.009], [-4.802, -3.376, -10.48], [-1.615, -3.358, -10.462], [-7.996, -3.416, -10.464], [-1.593, 1.103, -10.425], [-6.384, -4.531, -10.442], [-3.202, -4.512, -10.435], [-4.812, 1.128, -10.412], [-6.396, 4.524, -10.4], [-6.438, 0.025, -10.391], [-3.223, 0.01, -10.357], [-8.009, -2.269, -8.844], [-4.811, -2.266, -8.839], [-4.799, -6.799, -8.828], [-3.201, -5.658, -8.828], [-6.402, -5.668, -8.831], [-1.607, -2.266, -8.822], [-6.416, -1.128, -8.808], [-4.805, 2.265, -8.812], [-6.405, 3.388, -8.81], [-3.208, -1.138, -8.792], [-8.011, -3.398, -7.23], [-4.804, -3.398, -7.228], [-6.405, -4.53, -7.225], [-3.203, -4.536, -7.215], [-4.808, -7.93, -7.216], [-1.603, -3.4, -7.218], [-3.205, -9.061, -7.216], [-4.808, 1.135, -7.207], [-6.411, -0.001, -7.205], [-3.208, 0.0, -7.2], [-4.806, -2.268, -5.615], [-6.409, -5.66, -5.615], [-4.805, 2.269, -5.607], [-6.408, -1.135, -5.607], [-1.601, -2.267, -5.612], [-3.205, -5.667, -5.61], [-4.808, -6.796, -5.612], [-3.203, -1.133, -5.604], [-8.01, -2.268, -5.617], [-6.408, 3.402, -5.61], [-3.205, 0.0, -4.006], [-4.807, -3.399, -4.006], [-6.409, -4.532, -4.006], [-4.807, 1.133, -4.006], [0.0, 0.0, -4.006], [-1.602, -3.399, -4.006], [-3.205, -4.532, -4.006], [-1.602, 1.133, -4.006], [-6.409, 0.0, -4.006], [-8.012, -3.399, -4.006], [-4.807, -6.798, -2.403], [-3.205, -1.133, -2.403], [-4.807, -2.266, -2.403], [-6.409, -5.665, -2.403], [-8.012, -2.266, -2.403], [-6.409, 3.399, -2.403], [-1.602, -2.266, -2.403], [-3.205, -5.665, -2.403], [-4.807, 2.266, -2.403], [-6.409, -1.133, -2.403], [-3.205, -4.532, -0.801], [-1.602, 1.133, -0.801], [-3.205, 0.0, -0.801], [-4.807, -3.399, -0.801], [-6.409, 0.0, -0.801], [-8.012, -3.399, -0.801], [0.0, 0.0, -0.801], [-1.602, -3.399, -0.801], [-6.409, -4.532, -0.801], [-4.807, 1.133, -0.801], [-1.602, -2.266, 0.801], [-3.205, -5.665, 0.801], [-4.807, -6.798, 0.801], [-3.205, -1.133, 0.801], [-4.807, 2.266, 0.801], [-6.409, -1.133, 0.801], [-8.012, -2.266, 0.801], [-6.409, 3.399, 0.801], [-4.807, -2.266, 0.801], [-6.409, -5.665, 0.801], [0.0, 0.0, 2.403], [-1.602, -3.399, 2.403], [-3.205, -4.532, 2.403], [-1.602, 1.133, 2.403], [-6.409, -4.532, 2.403], [-4.807, 1.133, 2.403], [-6.409, 0.0, 2.403], [-8.012, -3.399, 2.403], [-3.205, 0.0, 2.403], [-4.807, -3.399, 2.403], [-8.012, -2.266, 4.006], [-6.409, 3.399, 4.006], [-1.602, -2.266, 4.006], [-3.205, -5.665, 4.006], [-4.807, -2.266, 4.006], [-6.409, -5.665, 4.006], [-4.807, 2.266, 4.006], [-6.409, -1.133, 4.006], [-4.807, -6.798, 4.006], [-3.205, -1.133, 4.006], [-6.413, -0.003, 5.613], [-8.016, -3.401, 5.612], [-0.005, -0.0, 5.614], [-1.606, -3.4, 5.606], [-3.208, 0.0, 5.609], [-4.81, -3.402, 5.608], [-6.412, -4.536, 5.619], [-4.81, 1.135, 5.612], [-3.207, -4.537, 5.617], [-1.606, 1.136, 5.616], [-1.61, -2.269, 7.204], [-4.813, -2.271, 7.209], [-3.21, -1.134, 7.211], [-4.812, 2.265, 7.219], [-8.015, -2.274, 7.22], [-6.414, 3.398, 7.22], [-6.415, -1.138, 7.22], [-4.808, -6.799, 7.228], [-3.207, -5.668, 7.232], [-6.414, -5.667, 7.233], [-1.611, -3.407, 8.798], [-4.82, -3.397, 8.816], [-4.808, 1.12, 8.817], [-3.21, -0.006, 8.818], [-6.419, -0.005, 8.826], [-4.807, -7.936, 8.836], [-8.016, -3.395, 8.836], [-9.614, -4.537, 8.833], [-3.215, -4.536, 8.844], [-6.414, -4.538, 8.849], [-1.629, -2.261, 10.365], [-4.846, -2.244, 10.4], [-4.803, 2.254, 10.409], [-3.218, -1.144, 10.42], [-8.02, -2.249, 10.444], [-4.793, -6.801, 10.451], [-6.409, 3.365, 10.432], [-6.404, -5.684, 10.471], [-6.432, -1.095, 10.468], [-3.211, -5.645, 10.488], [-3.206, -0.093, 12.016], [-4.859, -3.388, 11.986], [-1.654, -3.318, 12.006], [-7.996, -3.446, 12.007], [-6.347, 4.386, 12.053], [-4.723, -7.959, 12.066], [-4.748, 1.166, 12.07], [-6.488, 0.032, 12.074], [-6.387, -4.623, 12.104], [-3.255, -4.519, 12.117], [-4.698, -5.693, 13.964], [-8.236, -0.644, 14.0], [-3.575, -2.68, 14.031], [-4.358, 2.904, 14.031], [-6.475, -3.223, 14.038], [-0.766, -2.115, 14.068], [-2.997, -8.21, 14.083], [-5.412, -0.177, 14.1], [-2.641, 0.363, 14.136], [-3.148, -6.358, 15.096], [-4.897, -3.877, 15.109], [-6.02, -6.844, 15.12], [-6.695, -1.373, 15.118], [-7.79, -4.363, 15.132], [-2.05, -3.373, 15.139], [-5.647, 1.681, 15.142], [-1.039, -0.341, 15.169], [-3.861, -0.874, 15.182], [-3.372, -4.539, 16.41], [-6.224, -5.03, 16.421], [-8.016, -2.513, 16.42], [-5.156, -2.031, 16.438], [-4.464, -7.53, 16.45], [-5.872, 3.544, 16.45], [-2.31, -1.514, 16.453], [-6.939, 0.507, 16.442], [-4.101, 1.029, 16.47], [-5.392, -0.166, 17.729], [-1.829, -5.203, 17.714], [-4.324, 2.867, 17.726], [-0.762, -2.177, 17.733], [-3.612, -2.688, 17.723], [-6.464, -3.188, 17.712], [-2.905, -8.211, 17.722], [-2.547, 0.352, 17.734], [-4.68, -5.699, 17.712], [-3.834, -0.846, 18.834], [-6.683, -1.353, 18.823], [-5.971, -6.878, 18.84], [-5.616, 1.676, 18.838], [-2.054, -3.367, 18.826], [-4.9, -3.869, 18.821], [-7.753, -4.366, 18.827], [-0.988, -0.339, 18.838], [-3.122, -6.379, 18.822], [-4.052, 0.94, 20.878], [-6.898, 0.452, 20.876], [-6.177, -5.086, 20.874], [-5.822, 3.466, 20.875], [-2.257, -1.582, 20.877], [-5.108, -2.074, 20.869], [-7.964, -2.568, 20.87], [-4.39, -7.605, 20.874], [-3.33, -4.574, 20.87], [-3.835, -0.854, 22.923], [-6.686, -1.349, 22.919], [-5.973, -6.889, 22.91], [-5.618, 1.666, 22.925], [-2.054, -3.365, 22.928], [-4.903, -3.859, 22.912], [-7.754, -4.367, 22.907], [-0.99, -0.347, 22.914], [-3.126, -6.383, 22.912], [-5.398, -0.172, 24.033], [-1.839, -5.195, 24.026], [-4.327, 2.853, 24.016], [-0.763, -2.184, 24.032], [-3.614, -2.681, 24.036], [-6.464, -3.179, 24.021], [-2.902, -8.223, 24.012], [-2.547, 0.329, 24.02], [-4.687, -5.694, 24.014]]}}, {"contact_face": "(0001)", "contact_strains_percent": [6.6, -4.5], "area_angstrom2": 58.1, "formula": "C42B48P48Si14Ti63", "electron_barrier_eV": 1.26, "hole_barrier_eV": 0.68, "interface_energy_J_per_m2": 0.11, "k_mesh": [6, 4, 1], "largest_force_eV_per_angstrom": 0.05, "relaxation_settled": true, "thickest_mixed_layer_angstrom": 0.0, "contact_atoms": 119, "contact_atoms_over_3.6_angstrom_from_the_semiconductors": 92, "structure_from_the_learned_potential": {"lattice_angstrom": [[3.205, 4.532, 0.0], [-9.614, 4.532, 0.0], [0.161, 1.896, 44.139]], "species": ["Ti", "Ti", "Ti", "Ti", "Ti", "Ti", "Ti", "C", "C", "C", "C", "C", "C", "C", "Ti", "Ti", "Ti", "Ti", "Ti", "Ti", "Ti", "B", "B", "P", "B", "P", "P", "B", "P", "P", "P", "P", "B", "B", "P", "B", "B", "B", "P", "B", "P", "B", "P", "B", "P", "B", "P", "B", "P", "B", "P", "B", "P", "B", "P", "B", "P", "B", "P", "B", "P", "B", "P", "B", "P", "B", "P", "B", "P", "B", "P", "B", "P", "B", "P", "B", "P", "B", "P", "B", "P", "B", "P", "B", "P", "B", "P", "B", "P", "B", "P", "B", "P", "B", "P", "B", "P", "B", "P", "B", "P", "B", "B", "P", "B", "B", "P", "P", "P", "P", "B", "P", "P", "B", "P", "B", "B", "Ti", "Ti", "Ti", "Ti", "Ti", "Ti", "Ti", "C", "C", "C", "C", "C", "C", "C", "Ti", "Ti", "Ti", "Ti", "Ti", "Ti", "Ti", "C", "C", "C", "C", "C", "C", "C", "Ti", "Ti", "Ti", "Ti", "Ti", "Ti", "Ti", "Si", "Si", "Si", "Si", "Si", "Si", "Si", "Ti", "Ti", "Ti", "Ti", "Ti", "Ti", "Ti", "C", "C", "C", "C", "C", "C", "C", "Ti", "Ti", "Ti", "Ti", "Ti", "Ti", "Ti", "C", "C", "C", "C", "C", "C", "C", "Ti", "Ti", "Ti", "Ti", "Ti", "Ti", "Ti", "Si", "Si", "Si", "Si", "Si", "Si", "Si", "Ti", "Ti", "Ti", "Ti", "Ti", "Ti", "Ti", "C", "C", "C", "C", "C", "C", "C"], "cartesian_positions_angstrom": [[-4.823, 3.084, -13.303], [-4.385, 6.307, -13.288], [-2.072, 4.373, -13.294], [0.208, 2.431, -13.276], [0.677, 5.669, -13.274], [-6.672, 8.26, -13.267], [-7.138, 5.02, -13.261], [-7.739, 6.743, -12.008], [-0.368, 4.173, -12.004], [-2.64, 6.062, -12.009], [-3.164, 2.88, -11.987], [-4.999, 8.038, -11.941], [-5.452, 4.786, -11.94], [-0.853, 0.942, -11.922], [-6.466, 3.19, -10.961], [-1.447, 2.721, -10.921], [-3.728, 4.65, -10.926], [-0.926, 5.898, -10.912], [-6.068, 6.502, -10.885], [1.326, 3.892, -10.868], [-8.783, 5.24, -10.852], [-4.748, 6.806, -8.883], [-7.962, 6.766, -8.882], [-6.404, 8.007, -8.874], [-4.868, 2.297, -8.86], [-3.18, 3.349, -8.852], [0.0, 3.328, -8.821], [-1.61, 2.16, -8.762], [-6.412, 3.457, -8.656], [-1.616, 5.66, -7.28], [-4.786, 5.683, -7.264], [-7.998, 5.706, -7.242], [-3.198, 4.526, -7.218], [-0.022, 4.518, -7.212], [-1.61, 1.088, -7.206], [0.025, 0.018, -7.194], [-6.403, 4.597, -7.135], [-4.79, 6.799, -5.622], [-6.401, 3.41, -5.589], [-4.808, 2.258, -5.63], [-3.206, 3.396, -5.619], [-8.012, 6.816, -5.613], [-6.392, 7.93, -5.612], [-1.608, 2.252, -5.606], [-0.014, 3.397, -5.609], [-6.409, 4.532, -4.006], [-4.807, 5.665, -4.006], [-3.205, 4.532, -4.006], [-1.602, 5.665, -4.006], [-9.614, 4.532, -4.006], [-8.012, 5.665, -4.006], [0.0, 4.532, -4.006], [-1.602, 1.133, -4.006], [-4.807, 6.798, -2.403], [-6.409, 3.399, -2.403], [-4.807, 2.266, -2.403], [-3.205, 3.399, -2.403], [-8.012, 6.798, -2.403], [-6.409, 7.931, -2.403], [-1.602, 2.266, -2.403], [0.0, 3.399, -2.403], [-6.409, 4.532, -0.801], [-4.807, 5.665, -0.801], [-3.205, 4.532, -0.801], [-1.602, 5.665, -0.801], [-6.409, 9.064, -0.801], [-8.012, 5.665, -0.801], [0.0, 4.532, -0.801], [-1.602, 1.133, -0.801], [-4.807, 6.798, 0.801], [-6.409, 3.399, 0.801], [-4.807, 2.266, 0.801], [-3.205, 3.399, 0.801], [-8.012, 6.798, 0.801], [-6.409, 7.931, 0.801], [-1.602, 2.266, 0.801], [0.0, 3.399, 0.801], [-6.409, 4.532, 2.403], [-4.807, 5.665, 2.403], [-3.205, 4.532, 2.403], [-1.602, 5.665, 2.403], [-9.614, 4.532, 2.403], [-8.012, 5.665, 2.403], [0.0, 4.532, 2.403], [-1.602, 1.133, 2.403], [-4.807, 6.798, 4.006], [-6.409, 3.399, 4.006], [-4.807, 2.266, 4.006], [-3.205, 3.399, 4.006], [-8.012, 6.798, 4.006], [-6.409, 7.931, 4.006], [-1.602, 2.266, 4.006], [0.0, 3.399, 4.006], [-6.424, 4.517, 5.627], [-4.819, 5.652, 5.622], [-3.214, 4.52, 5.599], [-1.618, 5.664, 5.609], [-9.598, 4.528, 5.622], [-8.011, 5.678, 5.594], [-0.002, 4.551, 5.621], [-1.586, 1.13, 5.605], [1.603, 2.336, 7.147], [-1.585, 2.282, 7.179], [-3.209, 3.354, 7.187], [-4.834, 2.26, 7.209], [-4.816, 6.767, 7.23], [-6.446, 3.375, 7.264], [-6.389, 7.944, 7.266], [0.001, 3.446, 7.261], [-8.012, 5.728, 8.675], [-3.188, 4.423, 8.736], [-1.636, 5.648, 8.841], [-1.596, 1.215, 8.843], [-6.508, 4.507, 8.847], [-4.805, 5.532, 8.871], [-9.586, 4.571, 8.862], [0.043, 4.518, 8.922], [-0.729, 2.848, 10.848], [-5.725, 3.487, 10.865], [-0.214, 6.026, 10.865], [1.988, 4.121, 10.878], [-3.058, 4.847, 10.917], [-8.084, 5.297, 10.951], [-5.34, 6.752, 10.964], [0.957, 2.57, 11.918], [-4.036, 3.261, 11.932], [-1.31, 4.546, 11.939], [-3.61, 6.556, 11.961], [-6.332, 5.188, 11.975], [-1.757, 1.3, 11.997], [-5.941, 8.421, 12.05], [-2.37, 3.032, 13.248], [-1.902, 6.291, 13.258], [0.367, 4.324, 13.265], [-6.978, 6.914, 13.284], [-0.103, 1.091, 13.286], [-7.411, 3.685, 13.29], [-4.666, 4.975, 13.294], [-0.696, 2.82, 14.56], [2.042, 4.108, 14.572], [-2.975, 4.764, 14.549], [-0.234, 6.058, 14.551], [-5.275, 6.698, 14.569], [-5.72, 3.468, 14.559], [-8.022, 5.404, 14.577], [-1.746, 1.307, 15.659], [0.998, 2.599, 15.666], [-4.02, 3.249, 15.651], [-1.28, 4.546, 15.645], [-6.318, 5.188, 15.668], [-3.566, 6.484, 15.649], [-5.867, 8.423, 15.667], [-2.275, 3.038, 17.668], [0.455, 4.328, 17.671], [-4.547, 4.967, 17.67], [-1.821, 6.26, 17.668], [-6.854, 6.909, 17.673], [-7.314, 3.66, 17.671], [-0.001, 1.086, 17.672], [-1.744, 1.31, 19.681], [1.004, 2.604, 19.678], [-4.029, 3.25, 19.682], [-1.284, 4.547, 19.685], [-6.318, 5.191, 19.676], [-3.571, 6.487, 19.684], [-5.862, 8.43, 19.679], [-0.693, 2.82, 20.776], [2.053, 4.114, 20.774], [-2.982, 4.761, 20.779], [-0.236, 6.058, 20.778], [-5.271, 6.703, 20.774], [-5.728, 3.467, 20.776], [-8.017, 5.409, 20.772], [-2.378, 3.037, 22.067], [0.368, 4.332, 22.066], [-4.668, 4.979, 22.066], [-1.921, 6.274, 22.068], [-6.957, 6.921, 22.062], [-7.414, 3.684, 22.064], [-0.089, 1.094, 22.063], [-1.773, 1.311, 23.357], [0.974, 2.606, 23.355], [-4.062, 3.254, 23.36], [-1.316, 4.549, 23.36], [-6.352, 5.197, 23.356], [-3.606, 6.491, 23.359], [-5.894, 8.433, 23.355], [-0.725, 2.824, 24.45], [2.021, 4.119, 24.449], [-3.016, 4.768, 24.455], [-0.267, 6.062, 24.453], [-5.306, 6.711, 24.45], [-5.763, 3.474, 24.451], [-8.052, 5.414, 24.448], [-2.47, 3.032, 26.462], [0.278, 4.327, 26.464], [-4.782, 4.988, 26.464], [-2.021, 6.281, 26.463], [-7.063, 6.915, 26.467], [-7.515, 3.69, 26.466], [-0.188, 1.091, 26.466], [-0.725, 2.822, 28.476], [2.018, 4.114, 28.479], [-3.014, 4.765, 28.463], [-0.265, 6.06, 28.467], [-5.314, 6.707, 28.479], [-5.763, 3.471, 28.474], [-8.06, 5.409, 28.484], [-1.773, 1.31, 29.57], [0.967, 2.6, 29.578], [-4.056, 3.252, 29.561], [-1.315, 4.545, 29.561], [-6.362, 5.19, 29.578], [-3.609, 6.489, 29.566], [-5.901, 8.427, 29.579]]}, "structure_relaxed_in_r2scan": {"lattice_angstrom": [[3.205, 4.532, 0.0], [-9.614, 4.532, 0.0], [0.146, 1.898, 44.137]], "species": ["Ti", "Ti", "Ti", "Ti", "Ti", "Ti", "Ti", "C", "C", "C", "C", "C", "C", "C", "Ti", "Ti", "Ti", "Ti", "Ti", "Ti", "Ti", "B", "B", "P", "B", "P", "P", "B", "P", "P", "P", "P", "B", "B", "P", "B", "B", "B", "P", "B", "P", "B", "P", "B", "P", "B", "P", "B", "P", "B", "P", "B", "P", "B", "P", "B", "P", "B", "P", "B", "P", "B", "P", "B", "P", "B", "P", "B", "P", "B", "P", "B", "P", "B", "P", "B", "P", "B", "P", "B", "P", "B", "P", "B", "P", "B", "P", "B", "P", "B", "P", "B", "P", "B", "P", "B", "P", "B", "P", "B", "P", "B", "B", "P", "B", "B", "P", "P", "P", "P", "B", "P", "P", "B", "P", "B", "B", "Ti", "Ti", "Ti", "Ti", "Ti", "Ti", "Ti", "C", "C", "C", "C", "C", "C", "C", "Ti", "Ti", "Ti", "Ti", "Ti", "Ti", "Ti", "C", "C", "C", "C", "C", "C", "C", "Ti", "Ti", "Ti", "Ti", "Ti", "Ti", "Ti", "Si", "Si", "Si", "Si", "Si", "Si", "Si", "Ti", "Ti", "Ti", "Ti", "Ti", "Ti", "Ti", "C", "C", "C", "C", "C", "C", "C", "Ti", "Ti", "Ti", "Ti", "Ti", "Ti", "Ti", "C", "C", "C", "C", "C", "C", "C", "Ti", "Ti", "Ti", "Ti", "Ti", "Ti", "Ti", "Si", "Si", "Si", "Si", "Si", "Si", "Si", "Ti", "Ti", "Ti", "Ti", "Ti", "Ti", "Ti", "C", "C", "C", "C", "C", "C", "C"], "cartesian_positions_angstrom": [[-4.814, 3.083, -13.268], [-4.37, 6.309, -13.277], [-2.055, 4.385, -13.268], [0.223, 2.435, -13.251], [0.688, 5.668, -13.254], [-6.66, 8.246, -13.249], [-7.128, 5.014, -13.239], [-7.73, 6.739, -11.992], [-0.361, 4.18, -11.986], [-2.643, 6.067, -12.009], [-3.149, 2.889, -11.968], [-4.992, 8.034, -11.926], [-5.444, 4.798, -11.914], [-0.849, 0.94, -11.91], [-6.453, 3.186, -10.95], [-1.438, 2.714, -10.914], [-3.71, 4.669, -10.916], [-0.937, 5.892, -10.91], [-6.05, 6.516, -10.864], [1.33, 3.889, -10.865], [-8.773, 5.242, -10.849], [-4.745, 6.802, -8.873], [-7.973, 6.766, -8.887], [-6.4, 8.007, -8.856], [-4.882, 2.291, -8.855], [-3.206, 3.343, -8.83], [-0.016, 3.319, -8.807], [-1.637, 2.142, -8.773], [-6.421, 3.466, -8.645], [-1.624, 5.659, -7.266], [-4.79, 5.683, -7.249], [-7.999, 5.706, -7.232], [-3.2, 4.527, -7.215], [-0.032, 4.511, -7.21], [-1.619, 1.083, -7.204], [0.022, 0.019, -7.193], [-6.405, 4.601, -7.13], [-4.794, 6.799, -5.62], [-6.404, 3.41, -5.589], [-4.812, 2.256, -5.63], [-3.21, 3.394, -5.618], [-8.016, 6.815, -5.615], [-6.397, 7.932, -5.609], [-1.613, 2.25, -5.608], [-0.018, 3.395, -5.605], [-6.409, 4.532, -4.006], [-4.807, 5.665, -4.006], [-3.205, 4.532, -4.006], [-1.602, 5.665, -4.006], [-9.614, 4.532, -4.006], [-8.012, 5.665, -4.006], [0.0, 4.532, -4.006], [-1.602, 1.133, -4.006], [-4.807, 6.798, -2.403], [-6.409, 3.399, -2.403], [-4.807, 2.266, -2.403], [-3.205, 3.399, -2.403], [-8.012, 6.798, -2.403], [-6.409, 7.931, -2.403], [-1.602, 2.266, -2.403], [0.0, 3.399, -2.403], [-6.409, 4.532, -0.801], [-4.807, 5.665, -0.801], [-3.205, 4.532, -0.801], [-1.602, 5.665, -0.801], [-6.409, 9.064, -0.801], [-8.012, 5.665, -0.801], [0.0, 4.532, -0.801], [-1.602, 1.133, -0.801], [-4.807, 6.798, 0.801], [-6.409, 3.399, 0.801], [-4.807, 2.266, 0.801], [-3.205, 3.399, 0.801], [-8.012, 6.798, 0.801], [-6.409, 7.931, 0.801], [-1.602, 2.266, 0.801], [0.0, 3.399, 0.801], [-6.409, 4.532, 2.403], [-4.807, 5.665, 2.403], [-3.205, 4.532, 2.403], [-1.602, 5.665, 2.403], [-9.614, 4.532, 2.403], [-8.012, 5.665, 2.403], [0.0, 4.532, 2.403], [-1.602, 1.133, 2.403], [-4.807, 6.798, 4.006], [-6.409, 3.399, 4.006], [-4.807, 2.266, 4.006], [-3.205, 3.399, 4.006], [-8.012, 6.798, 4.006], [-6.409, 7.931, 4.006], [-1.602, 2.266, 4.006], [0.0, 3.399, 4.006], [-6.423, 4.512, 5.626], [-4.817, 5.646, 5.618], [-3.21, 4.518, 5.602], [-1.614, 5.661, 5.606], [-9.596, 4.528, 5.62], [-8.007, 5.677, 5.594], [0.001, 4.55, 5.621], [-1.582, 1.132, 5.603], [1.612, 2.338, 7.145], [-1.576, 2.284, 7.174], [-3.205, 3.35, 7.185], [-4.83, 2.254, 7.207], [-4.814, 6.757, 7.224], [-6.446, 3.363, 7.251], [-6.385, 7.944, 7.254], [0.012, 3.448, 7.252], [-7.999, 5.723, 8.659], [-3.178, 4.388, 8.758], [-1.636, 5.634, 8.821], [-1.566, 1.221, 8.827], [-6.507, 4.485, 8.838], [-4.809, 5.513, 8.849], [-9.566, 4.558, 8.857], [0.048, 4.528, 8.924], [-0.718, 2.87, 10.838], [-5.739, 3.506, 10.88], [-0.215, 6.042, 10.846], [1.999, 4.139, 10.879], [-3.063, 4.84, 10.91], [-8.079, 5.312, 10.95], [-5.327, 6.789, 10.941], [0.961, 2.592, 11.906], [-4.034, 3.265, 11.922], [-1.301, 4.564, 11.922], [-3.611, 6.565, 11.948], [-6.327, 5.209, 11.954], [-1.756, 1.317, 11.977], [-5.934, 8.436, 12.034], [-2.367, 3.054, 13.225], [-1.907, 6.298, 13.245], [0.367, 4.351, 13.25], [-6.971, 6.925, 13.258], [-0.105, 1.101, 13.253], [-7.418, 3.69, 13.277], [-4.666, 4.996, 13.266], [-0.696, 2.838, 14.521], [2.042, 4.119, 14.535], [-2.978, 4.78, 14.517], [-0.233, 6.069, 14.514], [-5.276, 6.71, 14.538], [-5.721, 3.481, 14.525], [-8.028, 5.417, 14.544], [-1.745, 1.317, 15.615], [0.998, 2.609, 15.613], [-4.018, 3.259, 15.605], [-1.282, 4.559, 15.61], [-6.317, 5.199, 15.62], [-3.563, 6.5, 15.616], [-5.867, 8.435, 15.627], [-2.29, 3.038, 17.656], [0.452, 4.329, 17.657], [-4.581, 4.962, 17.657], [-1.832, 6.283, 17.655], [-6.897, 6.919, 17.66], [-7.319, 3.681, 17.66], [-0.018, 1.095, 17.662], [-1.742, 1.31, 19.694], [1.003, 2.605, 19.696], [-4.028, 3.253, 19.696], [-1.283, 4.55, 19.693], [-6.319, 5.197, 19.693], [-3.571, 6.49, 19.693], [-5.861, 8.431, 19.69], [-0.698, 2.825, 20.785], [2.051, 4.119, 20.784], [-2.985, 4.768, 20.786], [-0.239, 6.062, 20.786], [-5.274, 6.71, 20.783], [-5.732, 3.471, 20.784], [-8.021, 5.413, 20.784], [-2.381, 3.04, 22.066], [0.368, 4.334, 22.068], [-4.669, 4.982, 22.067], [-1.922, 6.276, 22.067], [-6.957, 6.923, 22.066], [-7.415, 3.686, 22.066], [-0.091, 1.096, 22.066], [-1.774, 1.311, 23.349], [0.973, 2.607, 23.348], [-4.064, 3.254, 23.35], [-1.316, 4.549, 23.349], [-6.352, 5.195, 23.348], [-3.606, 6.492, 23.35], [-5.895, 8.432, 23.349], [-0.729, 2.823, 24.437], [2.017, 4.12, 24.44], [-3.017, 4.767, 24.438], [-0.271, 6.064, 24.442], [-5.31, 6.708, 24.439], [-5.766, 3.473, 24.444], [-8.055, 5.414, 24.439], [-2.452, 3.051, 26.473], [0.277, 4.338, 26.473], [-4.739, 4.995, 26.475], [-2.008, 6.276, 26.472], [-7.054, 6.927, 26.478], [-7.515, 3.69, 26.474], [-0.169, 1.099, 26.477], [-0.728, 2.822, 28.52], [2.013, 4.116, 28.515], [-3.018, 4.765, 28.517], [-0.269, 6.06, 28.511], [-5.322, 6.706, 28.52], [-5.768, 3.467, 28.509], [-8.064, 5.408, 28.522], [-1.775, 1.31, 29.605], [0.966, 2.596, 29.612], [-4.059, 3.257, 29.593], [-1.313, 4.547, 29.599], [-6.359, 5.19, 29.607], [-3.609, 6.494, 29.599], [-5.906, 8.426, 29.614]]}}, {"contact_face": "(0001)", "contact_strains_percent": [5.6, -6.2], "area_angstrom2": 72.6, "formula": "C36B60P60Si9Ti54", "electron_barrier_eV": 1.24, "hole_barrier_eV": 0.71, "interface_energy_J_per_m2": 0.07, "k_mesh": [6, 2, 1], "largest_force_eV_per_angstrom": 0.064, "relaxation_settled": true, "thickest_mixed_layer_angstrom": 0.0, "contact_atoms": 99, "contact_atoms_over_3.6_angstrom_from_the_semiconductors": 65, "structure_from_the_learned_potential": {"lattice_angstrom": [[3.205, 4.532, 0.0], [-9.614, 9.064, 0.0], [0.158, -0.755, 35.491]], "species": ["Ti", "Ti", "Ti", "Ti", "Ti", "Ti", "Ti", "Ti", "Ti", "C", "C", "C", "C", "C", "C", "C", "C", "C", "Ti", "Ti", "Ti", "Ti", "Ti", "Ti", "Ti", "Ti", "Ti", "B", "B", "P", "B", "B", "P", "P", "P", "B", "P", "P", "P", "P", "P", "B", "B", "B", "B", "P", "B", "B", "P", "B", "P", "B", "P", "B", "P", "B", "P", "B", "P", "B", "P", "B", "P", "B", "P", "B", "P", "B", "P", "B", "P", "B", "P", "B", "P", "B", "P", "B", "P", "B", "P", "B", "P", "B", "P", "B", "P", "B", "P", "B", "P", "B", "P", "B", "P", "B", "P", "B", "P", "B", "P", "B", "P", "B", "P", "B", "P", "B", "P", "B", "P", "B", "P", "B", "P", "B", "P", "B", "P", "B", "P", "B", "P", "B", "P", "B", "P", "B", "P", "B", "B", "B", "B", "P", "P", "P", "P", "P", "B", "P", "P", "P", "B", "B", "P", "B", "B", "Ti", "Ti", "Ti", "Ti", "Ti", "Ti", "Ti", "Ti", "Ti", "C", "C", "C", "C", "C", "C", "C", "C", "C", "Ti", "Ti", "Ti", "Ti", "Ti", "Ti", "Ti", "Ti", "Ti", "C", "C", "C", "C", "C", "C", "C", "C", "C", "Ti", "Ti", "Ti", "Ti", "Ti", "Ti", "Ti", "Ti", "Ti", "Si", "Si", "Si", "Si", "Si", "Si", "Si", "Si", "Si", "Ti", "Ti", "Ti", "Ti", "Ti", "Ti", "Ti", "Ti", "Ti", "C", "C", "C", "C", "C", "C", "C", "C", "C"], "cartesian_positions_angstrom": [[-2.45, 6.576, -13.342], [-4.576, 11.13, -13.309], [-0.298, 2.073, -13.314], [-4.948, 8.105, -13.319], [-2.798, 3.58, -13.324], [0.048, 5.086, -13.312], [2.552, 3.6, -13.295], [-5.287, 5.084, -13.31], [-7.415, 9.633, -13.29], [-4.243, 6.564, -12.066], [-2.073, 2.03, -12.057], [-6.673, 8.101, -12.028], [0.758, 3.606, -12.007], [-1.347, 8.103, -11.98], [-1.743, 5.088, -11.977], [-3.876, 9.581, -11.969], [-6.33, 11.142, -11.947], [0.431, 0.588, -11.926], [-3.154, 7.971, -10.994], [-0.614, 6.564, -10.937], [-1.087, 3.481, -10.936], [1.484, 2.126, -10.91], [-8.395, 8.087, -10.903], [-6.004, 6.535, -10.912], [-3.492, 5.099, -10.885], [1.856, 5.058, -10.864], [-5.614, 9.608, -10.856], [-4.788, 11.305, -8.924], [-1.595, 2.19, -8.896], [-3.145, 3.441, -8.901], [-4.757, 6.806, -8.859], [-1.672, 6.855, -8.865], [-6.408, 7.993, -8.854], [-6.493, 12.42, -8.824], [0.067, 3.299, -8.792], [-7.992, 11.2, -8.676], [-3.219, 8.01, -8.656], [-1.598, 5.675, -7.29], [-4.811, 10.242, -7.261], [1.605, 5.662, -7.269], [-4.788, 5.694, -7.249], [-3.201, 4.55, -7.229], [0.008, 4.535, -7.226], [3.184, 4.512, -7.194], [-6.385, 9.063, -7.179], [-8.014, 10.124, -7.159], [-3.202, 9.145, -7.134], [-4.811, 11.347, -5.619], [-6.39, 7.921, -5.602], [-1.597, 6.795, -5.634], [-3.201, 3.402, -5.63], [-4.786, 6.801, -5.612], [-3.195, 7.948, -5.592], [1.593, 2.25, -5.59], [-6.426, 12.454, -5.6], [-1.604, 2.265, -5.631], [-0.003, 3.403, -5.618], [-6.409, 9.064, -4.006], [-4.807, 10.197, -4.006], [-3.205, 4.532, -4.006], [-1.602, 5.665, -4.006], [-3.205, 9.064, -4.006], [-4.807, 5.665, -4.006], [0.0, 0.0, -4.006], [-8.012, 10.197, -4.006], [0.0, 4.532, -4.006], [1.602, 5.665, -4.006], [-4.807, 11.33, -2.403], [-6.409, 7.931, -2.403], [-1.602, 6.798, -2.403], [-3.205, 3.399, -2.403], [-4.807, 6.798, -2.403], [-3.205, 7.931, -2.403], [1.602, 2.266, -2.403], [-6.409, 12.463, -2.403], [-1.602, 2.266, -2.403], [0.0, 3.399, -2.403], [-6.409, 9.064, -0.801], [-4.807, 10.197, -0.801], [-3.205, 4.532, -0.801], [-1.602, 5.665, -0.801], [-3.205, 9.064, -0.801], [-4.807, 5.665, -0.801], [0.0, 0.0, -0.801], [-8.012, 10.197, -0.801], [0.0, 4.532, -0.801], [1.602, 5.665, -0.801], [-4.807, 11.33, 0.801], [-6.409, 7.931, 0.801], [-1.602, 6.798, 0.801], [-3.205, 3.399, 0.801], [-4.807, 6.798, 0.801], [-3.205, 7.931, 0.801], [1.602, 2.266, 0.801], [-6.409, 12.463, 0.801], [-1.602, 2.266, 0.801], [0.0, 3.399, 0.801], [-6.409, 9.064, 2.403], [-4.807, 10.197, 2.403], [-3.205, 4.532, 2.403], [-1.602, 5.665, 2.403], [-3.205, 9.064, 2.403], [-4.807, 5.665, 2.403], [0.0, 0.0, 2.403], [-8.012, 10.197, 2.403], [0.0, 4.532, 2.403], [1.602, 5.665, 2.403], [-4.807, 11.33, 4.006], [-6.409, 7.931, 4.006], [-1.602, 6.798, 4.006], [-3.205, 3.399, 4.006], [-4.807, 6.798, 4.006], [-3.205, 7.931, 4.006], [1.602, 2.266, 4.006], [-6.409, 12.463, 4.006], [-1.602, 2.266, 4.006], [0.0, 3.399, 4.006], [-6.409, 9.059, 5.634], [-4.809, 10.198, 5.63], [-3.219, 4.514, 5.591], [-1.625, 5.654, 5.601], [-3.212, 9.06, 5.631], [-4.815, 5.666, 5.617], [0.016, -0.0, 5.613], [-8.008, 10.212, 5.592], [-0.009, 4.547, 5.62], [1.617, 5.653, 5.601], [1.596, 2.342, 7.134], [-3.216, 3.322, 7.158], [-1.587, 2.262, 7.178], [-1.632, 6.773, 7.196], [-4.808, 6.795, 7.226], [-4.812, 11.344, 7.229], [-6.399, 12.487, 7.249], [-3.211, 7.923, 7.268], [-0.012, 3.44, 7.259], [-6.413, 7.936, 7.288], [-8.038, 10.27, 8.656], [-3.196, 4.394, 8.678], [-4.752, 5.557, 8.793], [-1.698, 5.614, 8.825], [1.594, 5.721, 8.85], [-6.49, 9.115, 8.864], [-9.576, 9.067, 8.857], [-4.761, 10.231, 8.9], [-3.212, 8.983, 8.894], [0.008, 4.503, 8.924], [-0.826, 2.811, 10.852], [-2.968, 7.322, 10.858], [-5.112, 11.896, 10.877], [1.987, 4.27, 10.907], [-0.401, 5.821, 10.904], [-3.338, 4.393, 10.908], [-5.914, 5.745, 10.931], [-5.439, 8.827, 10.937], [-7.983, 10.234, 10.991], [-1.189, 7.385, 11.923], [-1.541, 4.344, 11.947], [0.912, 2.781, 11.965], [-6.569, 7.351, 11.974], [-6.174, 10.367, 11.976], [-4.069, 5.87, 12.006], [1.319, 5.834, 12.026], [-3.694, 8.826, 12.055], [-9.069, 8.827, 12.064], [-2.626, 2.834, 13.287], [-6.908, 11.88, 13.305], [-2.274, 5.864, 13.293], [-4.779, 7.349, 13.31], [-4.42, 10.376, 13.319], [-1.918, 8.87, 13.31], [-0.161, 1.305, 13.316], [0.212, 4.33, 13.306], [-7.276, 8.84, 13.339], [-5.846, 5.845, 14.615], [-2.994, 7.359, 14.603], [-3.344, 4.348, 14.591], [-5.138, 11.886, 14.616], [-5.494, 8.866, 14.618], [1.982, 4.331, 14.613], [-7.988, 10.373, 14.614], [-0.5, 5.856, 14.588], [-0.863, 2.834, 14.599], [-3.717, 8.891, 15.72], [-4.068, 5.875, 15.716], [-1.217, 7.39, 15.699], [-6.214, 10.403, 15.718], [-6.566, 7.38, 15.727], [0.909, 2.85, 15.714], [-9.062, 8.891, 15.728], [-1.578, 4.372, 15.703], [1.267, 5.877, 15.711], [-4.442, 10.47, 17.751], [-4.79, 7.458, 17.746], [-1.938, 8.948, 17.74], [-6.922, 11.977, 17.752], [-7.278, 8.974, 17.754], [0.196, 4.433, 17.74], [-0.155, 1.412, 17.747], [-2.285, 5.95, 17.737], [-2.652, 2.919, 17.737], [-3.722, 8.893, 19.774], [-4.079, 5.87, 19.757], [-1.228, 7.381, 19.769], [-6.209, 10.416, 19.789], [-6.569, 7.389, 19.776], [0.915, 2.855, 19.775], [-9.053, 8.902, 19.784], [-1.58, 4.36, 19.761], [1.268, 5.871, 19.766], [-5.852, 5.843, 20.874], [-3.004, 7.352, 20.873], [-3.358, 4.334, 20.871], [-5.131, 11.901, 20.9], [-5.494, 8.877, 20.89], [1.991, 4.34, 20.884], [-7.975, 10.391, 20.898], [-0.509, 5.846, 20.87], [-0.863, 2.825, 20.874]]}, "structure_relaxed_in_r2scan": {"lattice_angstrom": [[3.205, 4.532, 0.0], [-9.614, 9.064, 0.0], [0.168, -0.764, 35.458]], "species": ["Ti", "Ti", "Ti", "Ti", "Ti", "Ti", "Ti", "Ti", "Ti", "C", "C", "C", "C", "C", "C", "C", "C", "C", "Ti", "Ti", "Ti", "Ti", "Ti", "Ti", "Ti", "Ti", "Ti", "B", "B", "P", "B", "B", "P", "P", "P", "B", "P", "P", "P", "P", "P", "B", "B", "B", "B", "P", "B", "B", "P", "B", "P", "B", "P", "B", "P", "B", "P", "B", "P", "B", "P", "B", "P", "B", "P", "B", "P", "B", "P", "B", "P", "B", "P", "B", "P", "B", "P", "B", "P", "B", "P", "B", "P", "B", "P", "B", "P", "B", "P", "B", "P", "B", "P", "B", "P", "B", "P", "B", "P", "B", "P", "B", "P", "B", "P", "B", "P", "B", "P", "B", "P", "B", "P", "B", "P", "B", "P", "B", "P", "B", "P", "B", "P", "B", "P", "B", "P", "B", "P", "B", "B", "B", "B", "P", "P", "P", "P", "P", "B", "P", "P", "P", "B", "B", "P", "B", "B", "Ti", "Ti", "Ti", "Ti", "Ti", "Ti", "Ti", "Ti", "Ti", "C", "C", "C", "C", "C", "C", "C", "C", "C", "Ti", "Ti", "Ti", "Ti", "Ti", "Ti", "Ti", "Ti", "Ti", "C", "C", "C", "C", "C", "C", "C", "C", "C", "Ti", "Ti", "Ti", "Ti", "Ti", "Ti", "Ti", "Ti", "Ti", "Si", "Si", "Si", "Si", "Si", "Si", "Si", "Si", "Si", "Ti", "Ti", "Ti", "Ti", "Ti", "Ti", "Ti", "Ti", "Ti", "C", "C", "C", "C", "C", "C", "C", "C", "C"], "cartesian_positions_angstrom": [[-2.454, 6.594, -13.323], [-4.577, 11.154, -13.279], [-0.317, 2.078, -13.301], [-4.956, 8.118, -13.284], [-2.811, 3.585, -13.31], [0.043, 5.101, -13.296], [2.542, 3.603, -13.285], [-5.299, 5.097, -13.286], [-7.421, 9.649, -13.266], [-4.247, 6.587, -12.046], [-2.086, 2.047, -12.049], [-6.685, 8.123, -12.002], [0.74, 3.622, -12.013], [-1.354, 8.117, -11.972], [-1.75, 5.109, -11.96], [-3.881, 9.613, -11.944], [-6.349, 11.167, -11.928], [0.402, 0.594, -11.921], [-3.156, 7.979, -10.986], [-0.624, 6.589, -10.929], [-1.093, 3.486, -10.935], [1.447, 2.126, -10.913], [-8.408, 8.104, -10.888], [-6.012, 6.557, -10.894], [-3.496, 5.124, -10.889], [1.823, 5.071, -10.889], [-5.612, 9.645, -10.845], [-4.79, 11.316, -8.922], [-1.588, 2.198, -8.904], [-3.163, 3.426, -8.888], [-4.76, 6.783, -8.835], [-1.696, 6.842, -8.873], [-6.391, 7.987, -8.834], [-6.484, 12.416, -8.796], [0.076, 3.292, -8.797], [-7.96, 11.177, -8.698], [-3.249, 8.002, -8.643], [-1.603, 5.666, -7.29], [-4.808, 10.243, -7.248], [1.607, 5.659, -7.262], [-4.801, 5.678, -7.23], [-3.206, 4.542, -7.223], [0.017, 4.528, -7.235], [3.191, 4.514, -7.193], [-6.382, 9.066, -7.175], [-8.013, 10.131, -7.155], [-3.207, 9.135, -7.127], [-4.812, 11.346, -5.618], [-6.391, 7.923, -5.599], [-1.599, 6.789, -5.637], [-3.2, 3.395, -5.625], [-4.791, 6.794, -5.61], [-3.2, 7.943, -5.59], [1.596, 2.25, -5.59], [-6.424, 12.457, -5.599], [-1.602, 2.26, -5.633], [-0.002, 3.401, -5.618], [-6.409, 9.064, -4.006], [-4.807, 10.197, -4.006], [-3.205, 4.532, -4.006], [-1.602, 5.665, -4.006], [-3.205, 9.064, -4.006], [-4.807, 5.665, -4.006], [0.0, 0.0, -4.006], [-8.012, 10.197, -4.006], [0.0, 4.532, -4.006], [1.602, 5.665, -4.006], [-4.807, 11.33, -2.403], [-6.409, 7.931, -2.403], [-1.602, 6.798, -2.403], [-3.205, 3.399, -2.403], [-4.807, 6.798, -2.403], [-3.205, 7.931, -2.403], [1.602, 2.266, -2.403], [-6.409, 12.463, -2.403], [-1.602, 2.266, -2.403], [0.0, 3.399, -2.403], [-6.409, 9.064, -0.801], [-4.807, 10.197, -0.801], [-3.205, 4.532, -0.801], [-1.602, 5.665, -0.801], [-3.205, 9.064, -0.801], [-4.807, 5.665, -0.801], [0.0, 0.0, -0.801], [-8.012, 10.197, -0.801], [0.0, 4.532, -0.801], [1.602, 5.665, -0.801], [-4.807, 11.33, 0.801], [-6.409, 7.931, 0.801], [-1.602, 6.798, 0.801], [-3.205, 3.399, 0.801], [-4.807, 6.798, 0.801], [-3.205, 7.931, 0.801], [1.602, 2.266, 0.801], [-6.409, 12.463, 0.801], [-1.602, 2.266, 0.801], [0.0, 3.399, 0.801], [-6.409, 9.064, 2.403], [-4.807, 10.197, 2.403], [-3.205, 4.532, 2.403], [-1.602, 5.665, 2.403], [-3.205, 9.064, 2.403], [-4.807, 5.665, 2.403], [0.0, 0.0, 2.403], [-8.012, 10.197, 2.403], [0.0, 4.532, 2.403], [1.602, 5.665, 2.403], [-4.807, 11.33, 4.006], [-6.409, 7.931, 4.006], [-1.602, 6.798, 4.006], [-3.205, 3.399, 4.006], [-4.807, 6.798, 4.006], [-3.205, 7.931, 4.006], [1.602, 2.266, 4.006], [-6.409, 12.463, 4.006], [-1.602, 2.266, 4.006], [0.0, 3.399, 4.006], [-6.407, 9.054, 5.637], [-4.804, 10.192, 5.626], [-3.212, 4.515, 5.592], [-1.619, 5.658, 5.599], [-3.206, 9.057, 5.634], [-4.81, 5.667, 5.619], [0.014, -0.005, 5.611], [-8.009, 10.208, 5.59], [-0.007, 4.547, 5.619], [1.618, 5.656, 5.6], [1.597, 2.336, 7.128], [-3.209, 3.332, 7.158], [-1.578, 2.266, 7.176], [-1.619, 6.778, 7.194], [-4.792, 6.791, 7.237], [-4.811, 11.338, 7.225], [-6.405, 12.476, 7.232], [-3.203, 7.924, 7.264], [-0.004, 3.443, 7.25], [-6.412, 7.93, 7.291], [-8.057, 10.267, 8.644], [-3.155, 4.376, 8.703], [-4.734, 5.556, 8.801], [-1.68, 5.617, 8.798], [1.617, 5.72, 8.837], [-6.506, 9.105, 8.874], [-9.57, 9.048, 8.839], [-4.77, 10.221, 8.891], [-3.194, 8.994, 8.906], [0.014, 4.515, 8.925], [-0.82, 2.844, 10.848], [-2.997, 7.33, 10.894], [-5.112, 11.916, 10.894], [1.985, 4.285, 10.896], [-0.407, 5.834, 10.894], [-3.374, 4.384, 10.921], [-5.91, 5.746, 10.939], [-5.444, 8.849, 10.933], [-7.976, 10.238, 10.987], [-1.213, 7.384, 11.928], [-1.555, 4.365, 11.934], [0.912, 2.808, 11.947], [-6.57, 7.368, 11.964], [-6.174, 10.377, 11.976], [-4.079, 5.881, 12.02], [1.315, 5.851, 12.006], [-3.701, 8.84, 12.053], [-9.066, 8.846, 12.05], [-2.626, 2.844, 13.273], [-6.913, 11.888, 13.29], [-2.276, 5.863, 13.29], [-4.778, 7.36, 13.302], [-4.426, 10.376, 13.316], [-1.932, 8.869, 13.307], [-0.162, 1.313, 13.287], [0.217, 4.349, 13.286], [-7.274, 8.854, 13.328], [-5.851, 5.851, 14.594], [-2.997, 7.367, 14.583], [-3.348, 4.349, 14.569], [-5.141, 11.894, 14.588], [-5.494, 8.876, 14.596], [1.98, 4.341, 14.582], [-7.987, 10.383, 14.587], [-0.503, 5.863, 14.558], [-0.862, 2.843, 14.565], [-3.721, 8.894, 15.699], [-4.072, 5.877, 15.687], [-1.218, 7.393, 15.675], [-6.211, 10.416, 15.69], [-6.571, 7.387, 15.696], [0.906, 2.858, 15.674], [-9.065, 8.903, 15.693], [-1.577, 4.377, 15.671], [1.265, 5.886, 15.676], [-4.45, 10.469, 17.744], [-4.817, 7.443, 17.738], [-1.943, 8.954, 17.73], [-6.933, 11.98, 17.738], [-7.284, 8.969, 17.74], [0.184, 4.413, 17.725], [-0.171, 1.41, 17.732], [-2.301, 5.941, 17.726], [-2.659, 2.925, 17.724], [-3.723, 8.9, 19.788], [-4.079, 5.878, 19.773], [-1.224, 7.392, 19.773], [-6.205, 10.42, 19.796], [-6.569, 7.397, 19.792], [0.916, 2.855, 19.779], [-9.05, 8.904, 19.788], [-1.582, 4.366, 19.77], [1.267, 5.871, 19.767], [-5.851, 5.85, 20.883], [-3.001, 7.36, 20.875], [-3.358, 4.338, 20.877], [-5.132, 11.905, 20.908], [-5.49, 8.884, 20.9], [1.99, 4.344, 20.882], [-7.976, 10.391, 20.898], [-0.506, 5.853, 20.87], [-0.864, 2.828, 20.871]]}}], "notes_on_the_results": {"notes": ["a negative interface energy may mean that the two crystals gain by reacting, or may come from where a free chemical potential was put in its range. The barrier is that of the arrangements found, and another search could give a different one", "the search could add or remove atoms at the chemical potentials given, as if from a reservoir, and the interface energy includes what that gained; had the two crystals been their only source, with pure elements left over, the same cells would give 1.85 J/m², or less if those elements reacted in turn"]}, "run_times": ["structure search with the learned potential PET-MAD, 3 runs (215 to 259 atoms): 771 to 1,476 s each on 16 vCPUs (AMD EPYC, Intel Xeon).", "r²SCAN relaxation in our DFT code, 3 runs (215 to 259 atoms): 129 to 171 s each on 16 vCPUs (AMD EPYC, Intel Xeon).", "r²SCAN single point in our DFT code (259 atoms): 1,338 s on 16 vCPUs (AMD EPYC).", "r²SCAN single point in our DFT code, 2 runs (215 to 219 atoms): 200 to 332 s each on 16 vCPUs (Intel Xeon)."]}